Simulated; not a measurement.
{"formula": "BaCa2Au6", "space_group": "Immm", "property": "band gap", "method": {"name": "HSE06, without phonons or spin–orbit coupling", "program": "dft", "known_error": "In our tests HSE06 closed several narrow gaps, of up to 0.3 eV, and an optical one of 0.75 eV. A zero can also be false where the real crystal has a lower symmetry."}, "values": {"band_gap_eV": 0.0, "band_gap_with_spin_orbit_eV": null}, "structure": {"cell": {"a": 3.93, "b": 7.936, "c": 14.305}, "sites": [["Ba", "2a", 0, 0, 0], ["Ca", "4j", 0.5, 0, 0.3592], ["Au", "4h", 0, 0.1733, 0.5], ["Au", "8l", 0, 0.3007, 0.3193]], "relaxed_in": "r²SCAN", "starting_structure": "a calculated one from the Alexandria database"}, "ground_state": {"method": "r²SCAN", "program": "dft", "energy_above_hull_meV_per_atom": 73, "band_gap_eV": 0.0, "band_gap_with_spin_orbit_eV": 0.0, "magnetic_order": "none"}, "notes_on_the_results": {"notes": ["HSE06 with spin–orbit coupling wasn't run, since so plain a metal would have no gap with it either."]}, "run_times": {"this_property": ["HSE06 single point with band energies (9 atoms, 80 k-points, bands at 10 k-points): 39 s on 16 vCPUs (AMD EPYC)."]}}